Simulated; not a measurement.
{"formula": "Be(OH)2", "space_group": "P2_12_12_1", "property": "effective masses", "method": {"name": "r²SCAN without spin–orbit coupling or phonons, as the bare bands' conductivity masses, averaged over each edge's carriers at 300 K", "program": "The DFT code and BoltzTraP2 26.3.1", "known_error": "We have no test on bands as narrow as its holes', whose masses depend strongly on the functional, and whose real carriers often hop as small polarons, while in our tests the electrons' masses of 12 semiconductors were 8% off HSE06's."}, "notes": ["A carrier's mass is the harmonic mean over directions.", "The distance to the next band is the least at one k-point, among the states within 0.1 eV of the edge.", "The remaining notes are on the crystal's structure and ground state.", "The gap in r²SCAN is typically 20 to 30% too narrow, by our tests."], "values": {"electron_mass_mₑ": 0.54, "electron_masses_by_direction_mₑ": {"along c": 0.53, "along b": 0.55, "along a": 0.55}, "electron_density_of_states_mass_mₑ": 0.54, "effective_density_of_conduction_states_at_300_K_per_cm3": 9.8e+18, "conduction_bottom_at": "Γ", "distance_to_the_next_conduction_band_eV": 2.68, "hole_mass_mₑ": 3.8, "hole_masses_by_direction_mₑ": {"along c": 2.7, "along a": 4.6, "along b": 5.2}, "hole_density_of_states_mass_mₑ": 3.5, "effective_density_of_valence_states_at_300_K_per_cm3": 1.7e+20, "valence_top_at": "Γ", "distance_to_the_next_valence_band_eV": 0.01}, "structure": {"cell": {"a": 4.506, "b": 4.632, "c": 6.964}, "sites": [["Be", "4a", 0.0373, 0.1992, 0.1265], ["O", "4a", 0.1573, 0.9059, 0.2274], ["O", "4a", 0.1811, 0.6099, 0.5513], ["H", "4a", 0.1443, 0.0781, 0.7822], ["H", "4a", 0.2277, 0.4067, 0.5701]], "relaxed_in": "r²SCAN", "starting_structure": "a measured one from the Crystallography Open Database"}, "ground_state": {"method": "r²SCAN", "program": "dft", "energy_above_hull_meV_per_atom": 0, "magnetic_order": "none"}, "run_times": {"this_property": ["r²SCAN single point with band energies, 5 runs (20 atoms, 72 k-points): from 4 s (bands at 80 k-points) to 9 s (bands at 320 k-points) on 16 vCPUs (AMD EPYC), summing to 39 s.", "BoltzTraP2, band interpolation and Boltzmann transport (20 atoms, 6 bands, 453 irreducible k-points): 7 s on 4 vCPUs (Intel Xeon).", "Together these used 11 vCPU-minutes."]}}